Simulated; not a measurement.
{"formula": "KTlZrTe3", "space_group": "P2_1/m", "property": "relaxed structure and formation energy", "method": {"name": "r²SCAN+rVV10", "program": "our DFT code"}, "notes": ["A learned potential took the relaxation's first steps, and DFT finished it. No distortion of lower symmetry was looked for, except any that an order of spins or orbitals brings, so the crystal may be unstable against one.", "The values with spin–orbit coupling rest on a further run, with no atom moved. All the others leave it out. In our tests on six compounds, our DFT code and VASP differed by 0.01 eV per atom on average in the coupling's effect on the formation energy.", "The hull is built from a list of measured and predicted phases of these elements, in the same method. Most of those were relaxed by a learned potential and then loosely by DFT, which in a few left the potential's cell as it was.", "In our tests the cohesive energies of 22 transition metals missed by 0.4 eV per atom on average, and a compound carries its elements' errors in proportion.", "Without spin–orbit coupling, which lowers free atoms of Tl, Pb, Bi and Po, the cohesive energy is too high.", "A label such as Te1 counts that element's sites, in the structure's order.", "The formation energy is relative to bcc K, hcp Tl, ω-Zr (lower in r²SCAN+rVV10 than its usual form) and trigonal Te.", "Our list of phases has no other structure of this formula, so none was compared."], "caution": "Some of these results are doubtful; see the notes after them.", "structure": {"cell": {"a": 8.459, "b": 4.23, "c": 11.377, "beta": 95.36}, "sites": [["K", "2e", 0.2479, 0.25, 0.482], ["Tl", "2e", 0.936, 0.25, 0.8554], ["Zr", "2e", 0.5946, 0.25, 0.1706], ["Te", "2e", 0.3069, 0.25, 0.9871], ["Te", "2e", 0.5631, 0.25, 0.7051], ["Te", "2e", 0.8872, 0.25, 0.3063]], "relaxed_in": "r²SCAN+rVV10", "before_relaxation": {"source": "a calculated one from the Open Quantum Materials Database", "space_group": "P2_1/m", "cell": {"a": 8.557, "b": 4.267, "c": 11.578, "beta": 95.2}, "sites": [["K", "2e", 0.2473, 0.25, 0.4842], ["Tl", "2e", 0.9351, 0.25, 0.8582], ["Zr", "2e", 0.5958, 0.25, 0.1706], ["Te", "2e", 0.3099, 0.25, 0.9862], ["Te", "2e", 0.5634, 0.25, 0.7082], ["Te", "2e", 0.8865, 0.25, 0.3023]]}}, "values": {"formation_energy_eV_per_atom": -0.971, "energy_above_hull_meV_per_atom": 0, "cohesive_energy_eV_per_atom": 3.77, "band_gap_eV": 0.44, "gap_is_direct": false, "least_direct_gap_eV": 0.68, "density_g_per_cm3": 5.88, "volume_Å3_per_atom": 33.77, "magnetic_order": "none", "formation_energy_with_spin_orbit_eV_per_atom": -0.946, "band_gap_with_spin_orbit_eV": 0.37, "least_direct_gap_with_spin_orbit_eV": 0.6, "dimensions_of_bonding": 3, "is_polar": false, "nearest_neighbours_Å": {"Zr–Te": 2.79, "Tl–Te": 3.26, "K–Te": 3.48}, "neighbours": {"K": "6 Te (2 at 3.48, 3 at 3.49 and 1 at 3.50 Å) [KTe₆ octahedron, angles 75 to 105°]", "Tl": "6 Te at 3.26 to 3.55 Å [TlTe₆ octahedron, angles 73 to 110°]", "Zr": "6 Te at 2.79 to 3.05 Å [ZrTe₆ octahedron, angles 81 to 99°]", "Te1": "3 Zr (2 at 2.94 and 1 at 3.05 Å) and 3 Tl (1 at 3.35 and 2 at 3.55 Å)", "Te2": "2 Zr at 2.93 Å (92° apart), 1 Tl at 3.44 Å and 3 K (2 at 3.49 and 1 at 3.50 Å)", "Te3": "1 Zr at 2.79 Å, 2 Tl at 3.26 Å and 3 K (2 at 3.48 and 1 at 3.49 Å)"}, "shortest_distances_of_other_pairs_Å": {"Tl–Tl": 3.98}, "lowest_mixture_of_other_formulas": [{"formula": "K2ZrTe3", "space_group": "P2_1/m", "share_of_atoms": 0.5, "formation_energy_eV_per_atom": -1.216, "structure_is_from": "OQMD"}, {"formula": "Tl2ZrTe3", "space_group": "P2_1/m", "share_of_atoms": 0.5, "formation_energy_eV_per_atom": -0.715, "structure_is_by_analogy": true}], "energy_above_that_mixture_meV_per_atom": -6}, "notes_on_the_results": {"notes": ["With a gap as narrow as this crystal's, r²SCAN+rVV10 can put the wrong valley lowest, as it does in Ge.", "Through its 6 Te, Tl shares edges with 4 Tl and 5 Zr, and corners with 3 Zr. Through its 6 Te, Zr shares edges with 5 Tl and 4 Zr, and corners with 3 Tl. That count leaves out K.", "The relaxed crystal is itself among the listed phases, one from OQMD.", "No moments survive from a start with parallel spins.", "The band gap is indirect, from a point near k = (0.5, 0.08, 0.02) to Γ. The least direct gap lies at the zone-boundary point k = (0.5, 0, 0). Here k is in the reciprocal axes of the conventional cell.", "Spin–orbit coupling changes the gap by at most a third, and on average narrows the direct gaps by under a third of the least one, so the bands are taken not to be inverted by it.", "In r²SCAN+rVV10, a gap as narrow as this crystal's is often half the real one, or less."], "on_the_method": {"known_error": "On compounds with a large volume per atom in our tests, it missed measured formation enthalpies by 0.06 eV per atom and volumes by 1.7% on average. Its competing phases and elements may have used any of our builds. Put on one zero, their energies agreed within 0.13 meV per atom in nine of ten, but about one magnetic run in fifty ended in another state."}}, "run_times": {"relaxation_and_ground_state": ["The learned potential PET-MAD, first guess at the structure, which DFT may not use (12 atoms): 13 s on 4 vCPUs (AMD EPYC).", "Our DFT code, r²SCAN+rVV10 single point, 2 runs (12 atoms): 21 s (30 k-points) and 33 s (24 k-points, spin-polarised) on 4 vCPUs (Intel Xeon).", "Our DFT code, r²SCAN+rVV10 single point, 2 runs (12 atoms): 8 s (128 k-points) and 12 s (100 k-points) on 16 vCPUs.", "Our DFT code, r²SCAN+rVV10 relaxation (12 atoms, 48 k-points, 9 steps): 23 s on 16 vCPUs (Intel Xeon).", "Our DFT code, r²SCAN+rVV10 single point with band energies, 3 runs (12 atoms, 60 k-points): from 10 s (bands at 15 k-points) to 14 s (bands at 37 k-points) on 16 vCPUs (Intel Xeon), summing to 37 s.", "Our DFT code, r²SCAN+rVV10+SOC single point with band energies, 2 runs (12 atoms, 30 k-points): 11 s (bands at 14 k-points) and 40 s (with a search for the band edges over many further k-points) on 16 vCPUs.", "Together these used 39 vCPU-minutes."]}}